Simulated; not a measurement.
{"formula": "La2NiAu3", "space_group": "Pmm2", "property": "Bader charges", "method": {"name": "r²SCAN, with Bader's analysis of the density", "program": "our DFT code", "known_error": "In our tests on over 100 crystals, our DFT code's and VASP's mean charges of an element differed by 0.01 e in the median, and by about 0.3 e at most, in perchlorates, where our DFT code's match a calculation with all the electrons."}, "notes": ["Sites are numbered by element in the order of the structure's list, and are given only where an element's atoms differ by 0.05 e or more.", "A Bader charge is not an oxidation state: in a salt it's usually smaller, and in an alloy it also counts how the atoms share the space.", "Our own script averages the atoms' charges, and gives any maximum of the density on a bond between two like atoms of a non-metal or metalloid to those atoms.", "Electrons between the atoms, as in an electride, count as an atom's unless the density has a maximum there.", "The values leave out spin–orbit coupling."], "values": {"mean_charges_e": {"La": 1.62, "Ni": -0.4, "Au": -0.95}, "charges_of_unlike_sites_e": {"La1": 1.59, "La2": 1.66, "Au1": -0.93, "Au2": -1.06, "Au3": -0.86}, "mean_basin_volumes_Å3": {"La": 21.8, "Ni": 17.7, "Au": 26.3}}, "structure": {"cell": {"a": 3.845, "b": 4.746, "c": 7.674}, "sites": [["La", "1a", 0, 0, 0], ["La", "1b", 0, 0.5, 0.4828], ["Ni", "1c", 0.5, 0, 0.2865], ["Au", "1c", 0.5, 0, 0.6227], ["Au", "1d", 0.5, 0.5, 0.1748], ["Au", "1d", 0.5, 0.5, 0.817]], "relaxed_in": "r²SCAN", "starting_structure": "a calculated one from the Alexandria database"}, "ground_state": {"method": "r²SCAN", "program": "our DFT code", "energy_above_hull_meV_per_atom": 44, "magnetic_order": "none"}, "run_times": {"this_property": ["Our DFT code, r²SCAN single point with Bader charges (6 atoms, 630 k-points): 45 s on 4 vCPUs (AMD EPYC)."]}}